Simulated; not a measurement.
{"series": "H2O* → OH* + H* on NiSi₂(111)", "what_changes": "the layer that covers the face", "about": "These values are gathered from the members' own records, and the series may have further members that aren't given here. A pair of members is compared in the methods that have both. The methods disagree on it if two put it in opposite orders, each by more than any stated margin, and it's otherwise too close to tell if one is within that margin. Signs are counted likewise. A percentage is null where the mean size is within the margin. Agreement between methods doesn't show that they're right.", "quantities": [{"quantity": "the top above the free molecule, in eV", "methods_and_checks": ["Plane-wave PAW DFT. rev-vdW-DF2 made the structures and vibrations, from starts that learned potentials proposed, and r²SCAN+rVV10, optB88-vdW and RPBE are single points on those structures. optB88-vdW is close kin to rev-vdW-DF2, so their agreement shows little. RPBE has no dispersion, so it binds large fragments too weakly, to the slab and to each other. A star marks what is adsorbed. Energies are electronic, with no zero-point energy unless they say so. PET-MAD ran with D3 dispersion. A covered cell keeps its whole layer, and no barrier to getting through that is counted. Against 15 barriers of small molecules on Ru, Rh, Ir and NiAl, derived from measurements (three are those of functionals that match molecular beams, one of them RPBE), the mean absolute error was 0.41 eV (46% of the mean size) in rev-vdW-DF2, 0.50 (55%) in r²SCAN+rVV10, 0.35 (39%) in optB88-vdW and 0.16 (18%) in RPBE. On average rev-vdW-DF2 put the 7 from the gas 0.56 eV (77%) too low, the 5 splittings on the surface 0.29 eV (31%) too low and the 3 recombinations 0.28 eV (22%) too high. In rev-vdW-DF2, 29 differences between them of over 0.2 eV (0.87 on average) were 58% off, and 86% had the right sign. So rev-vdW-DF2 missed our pass mark (0.2 eV and 25%, with differences under 50% off and 85% right in sign). RPBE met it. Trends between faces are barely tested. No measured case had a halogen, a precursor or a large ligand, or was on Mo or a silicide. That check is of clean faces. Among spectators only two values were checked, water's binding among O on Ru and CO's barrier to burning among O on Rh (with 0.44 of a layer, against the measured 0.5), and the mean absolute error was 0.18 eV (20% of the mean size) in rev-vdW-DF2, 0.33 (37%) in r²SCAN+rVV10, 0.18 (21%) in optB88-vdW and 0.27 (30%) in RPBE. These are too few for a pass."], "members": [{"member": "none", "rev-vdW-DF2": 0.23, "r²SCAN+rVV10": 0.14, "optB88-vdW": 0.27, "RPBE": 0.65}, {"member": "Si*, 18 in the cell, or 15.6 a nm²", "note": "Its own record lists doubts.", "rev-vdW-DF2": 0.16, "r²SCAN+rVV10": 0.19, "optB88-vdW": 0.08, "RPBE": 0.68}], "agreement": {"margin": 0.05, "all methods but RPBE": {"on_each_member's_sign": {"agree": 2, "disagree": 0}, "on_each_pair's_order": {"agree": 0, "disagree": 0, "too_close_to_tell": 1}}, "all methods": {"on_each_member's_sign": {"agree": 2, "disagree": 0}, "on_each_pair's_order": {"agree": 0, "disagree": 0, "too_close_to_tell": 1}}, "r²SCAN+rVV10 against rev-vdW-DF2": {"on_each_member's_sign": {"agree": 2, "disagree": 0}, "on_each_pair's_order": {"agree": 0, "disagree": 0, "too_close_to_tell": 1}, "mean_difference": -0.03, "mean_absolute_difference_as_percent_of_the_mean_size": 30.8, "mean_absolute_difference_in_changes_between_members_as_percent_of_their_mean_size": 171.4}, "optB88-vdW against rev-vdW-DF2": {"on_each_member's_sign": {"agree": 2, "disagree": 0}, "on_each_pair's_order": {"agree": 1, "disagree": 0}, "mean_difference": -0.02, "mean_absolute_difference_as_percent_of_the_mean_size": 30.8, "mean_absolute_difference_in_changes_between_members_as_percent_of_their_mean_size": 171.4}, "RPBE against rev-vdW-DF2": {"on_each_member's_sign": {"agree": 2, "disagree": 0}, "on_each_pair's_order": {"agree": 0, "disagree": 0, "too_close_to_tell": 1}, "mean_difference": 0.47, "mean_absolute_difference_as_percent_of_the_mean_size": 241.0, "mean_absolute_difference_in_changes_between_members_as_percent_of_their_mean_size": 142.9}}}]}